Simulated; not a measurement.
{"formula": "Y5In3", "space_group": "I4/mcm", "property": "plasma frequency and Fermi velocity", "method": {"name": "r²SCAN", "program": "The DFT code and BoltzTraP2 26.3.1", "known_error": "In our tests on 28 metals, its plasma frequencies missed the measured ones by 13% in the median and were mostly too high, most of all in the magnets Fe and FeSn, at 1.7 and 2.6 times the measured."}, "notes": ["BoltzTraP2 interpolated the bands from 2112 irreducible k-points. The sums over the Fermi surface are at 300 K, without spin–orbit coupling. The plasma frequency is Drude's, unscreened. All electrons are taken to have one mean free path λ, which isn't calculated. Correlations that make electrons heavier are left out.", "These are the figures of the magnetic order that is given, and can change much with that order."], "caution": "The crystal's structure or ground state is in some doubt; see the notes after the results.", "values": {"plasma_frequency_eV": 2.07, "rms_fermi_velocity_1e5_m_per_s": 2.94, "resistivity_times_mean_free_path_1e-16_ohm_m2": 39.1, "lowest_plasma_frequency_eV": 1.41, "highest_plasma_frequency_eV": 2.97, "resistivity_times_mean_free_path_along_best_axis_1e-16_ohm_m2": 21.9, "resistivity_times_mean_free_path_along_worst_axis_1e-16_ohm_m2": 64.4, "spin_polarisation_of_current_percent": 13}, "structure": {"cell": {"a": 12.181, "c": 6.164}, "sites": [["Y", "4b", 0, 0.5, 0.25], ["Y", "16k", 0.0828, 0.217, 0], ["In", "4a", 0, 0, 0.25], ["In", "8h", 0.1598, 0.6598, 0]], "relaxed_in": "r²SCAN", "starting_structure": "a calculated one from the Open Quantum Materials Database"}, "ground_state": {"method": "r²SCAN", "program": "dft", "energy_above_hull_meV_per_atom": 0, "magnetic_order": "ferromagnetic", "kind_of_order_is_decided_in_this_method": false}, "notes_on_the_results": {"notes": ["The plasma frequency is 1.41 eV in the ab plane and 2.97 along c, with a root mean square of 2.07.", "The resistivity times λ is 64.4 × 10⁻¹⁶ Ω m² in the ab plane and 21.9 along c, with a harmonic mean of 39.1.", "The mean plasma frequency is 1.55 eV for the majority spin and 1.37 eV for the minority spin, which add in squares. In these sums the two spins have 0.42 and 0.12 states per eV and atom, with root-mean-square velocities of 2.49 and 4.15 × 10⁵ m/s. With one relaxation time, the current's spin polarisation is 13%, in favour of the majority spin.", "The remaining notes are on the crystal's structure and ground state.", "The magnetic order is undecided, since a rougher run with opposed spins, which are slight within the atomic spheres, ended near or below parallel spins and wasn't followed up. DFT often gives a metal weak moments that the real one lacks, so this one's may not be real."]}, "run_times": {"this_property": ["r²SCAN single point with band energies, 11 runs (16 atoms, 192 k-points, spin-polarised): from 34 s (bands at 78 k-points) to 2.3 min (bands at 704 k-points) on 16 vCPUs (AMD EPYC), summing to 16 min.", "BoltzTraP2, band interpolation and Boltzmann transport, 5 runs (16 atoms, 19 bands): from 4 s (26 irreducible k-points) to 45 s (2,112 irreducible k-points) on 4 vCPUs (AMD EPYC), summing to 74 s.", "Together these used 4.3 vCPU-hours."]}}